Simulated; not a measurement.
{"material": "amorphous SiO₂/largely crystalline HfO₂ with an oxide layer of 50% Dy and 50% Sm", "family": "dipole layers between amorphous silica and largely crystalline hafnia", "design": {"dopant": "Dy", "codopant": "Sm", "share": 50}, "added_cations_1e14_per_cm2": {"Dy": 3.63, "Sm": 3.63}, "method": "Learned potentials made this structure. NEP89 quenched the two films, and PET-MAD relaxed them, and then, with every mass set to 25 u, melted the middle of the stack at 5000 K, held it at 3200 K for 4.5 ps, cooled it to 1400 K in 9 ps and then to 100 K, and relaxed it. r²SCAN in our DFT code at 500 eV (PAW, Γ point, dipole correction) then relaxed it for up to 12 steps, towards 0.12 eV/Å. Atoms tagged 0 stayed where the potentials put them, and those tagged 2 moved as one body. The undoped stacks' and crystalline oxides' values were calculated beforehand in our DFT code, with the same PAW files. A threshold shift is the vacuum step of a blank, which is the same stack with a layer of HfO₂, less this stack's. The learned potential is poor for open 4f shells, so it melted Y in place of Dy, and only the DFT relaxation tells the two apart. There Dy is trivalent, with its 4f electrons held in the core, so their levels are left out of the gap. The learned potential is poor for open 4f shells, so it melted Y in place of Sm, and only the DFT relaxation tells the two apart. There Sm is trivalent, with its 4f electrons held in the core, so their levels are left out of the gap.", "check_against_measurements": "This method missed its check: for six elements, differences between mean shifts were 0.32 V off, where 0.25 was allowed and predicting no change gives 0.44. That supports a large change's direction, and not its size. The other quantities are unchecked. Measured with Dy alone, in other stacks: about −0.25 V from a 1 nm cap, of which an unknown share reached the interface (Van Elshocht et al., Journal of Vacuum Science and Technology B 27, 209, 2009). No measured shift was compared for Sm.", "limits": "There is no silicon channel, gate metal or fixed charge, and the layer was put at the interface by hand. The potentials have no explicit long-range electrostatics. PET-MAD's energies favour large dipoles more than r²SCAN's do, so it probably exaggerates differences between layers. The slab's free faces can set its gap. The melt's height is fixed by an assumed volume for each oxide, which the added thickness mostly repeats.", "note": "This is one small glass. Its step scatters from glass to glass by 0.6 to 1.2 V, depending on the layer, so only the mean of many is a prediction. A state's shares are as our DFT code divides it among the atoms, and another division would give other shares.", "caution": "Some of these results are doubtful; see the notes after them.", "zero_of_the_shifts": "The blank only adds HfO₂ to HfO₂, which should shift nothing, yet its vacuum step lies 0.26 ± 0.05 V from that of the stack with no layer, for an unknown cause. So the zero of these shifts is unsure by about that much, and those from the blank were mostly more negative than the measured ones.", "threshold_shift_of_all_cells_V": {"mean": -0.524, "standard_error": 0.077, "cells": 128, "mean_from_the_stack_with_no_layer": -0.259}, "r2SCAN": {"vacuum_step_hafnia_less_silica_eV": -0.217, "slab_gap_eV": 3.893, "highest_filled_state_shares": {"Si": 0.0, "O": 0.95, "Hf": 0.05, "Sm": 0.0, "Dy": 0.0}, "lowest_empty_state_shares": {"Si": 0.06, "O": 0.63, "Hf": 0.08, "Sm": 0.13, "Dy": 0.1}, "threshold_shift_V": -1.291, "largest_force_left_eV_per_angstrom": 0.063, "dopants": {"Dy": {"effective_coordination_number": 4.63, "oxygen_bond_angstrom": 2.234, "share_of_its_oxygens_on_Si": 0.33, "share_of_its_oxygens_on_Hf": 0.61}, "Sm": {"effective_coordination_number": 5.17, "oxygen_bond_angstrom": 2.317, "share_of_its_oxygens_on_Si": 0.5, "share_of_its_oxygens_on_Hf": 0.5}}, "Si_O_Si_bridges": 43, "oxygens_on_one_Si": 10, "O_O_bonds": 0}, "structure_from_the_learned_potentials": {"cell_angstrom": [10.5, 10.5, 30.0], "elements": "Si O O O O O O Si O Si O O Si O Si Si O O O O O O O Si O Si Si Si O Si O O Si O Si O O O Si Si O O O O O O Si Si O O O O O O Si Si O O O O O Si Si O O O O Si O Si O Si O Hf Hf O Hf Hf Hf O O Hf Hf O O Hf Hf O Hf O O O O O O O Hf O Hf Hf O O O Hf O O O O O O Hf O O Hf O O O Hf O O O Hf O O O Hf O Hf O O O O O O O Hf Hf O Hf Hf O O O O Sm O O O O O O Dy O Sm Sm Dy O Dy O Sm Dy O O O", "tags": "00010101010100010110011010101001110000010110100111100011001011001011111012222121222122121121212221111221221122111111122222211221112121211221211111111111111111111111", "positions_angstrom": [[4.192, 7.309, 6.597], [10.113, 2.678, 7.273], [5.676, 0.878, 5.475], [1.264, 6.336, 13.402], [7.445, 2.252, 6.98], [2.77, 2.61, 13.498], [2.158, 2.069, 6.751], [5.048, 6.893, 11.734], [2.629, 6.923, 6.369], [0.232, 2.368, 12.332], [1.363, 6.406, 8.697], [2.049, 7.366, 11.064], [7.486, 5.762, 8.931], [6.693, 7.176, 8.818], [5.198, 10.013, 6.294], [8.421, 1.405, 10.75], [8.448, 8.192, 6.73], [7.811, 5.383, 10.483], [8.511, 7.83, 11.36], [10.499, 6.681, 6.33], [5.989, 3.708, 5.607], [3.514, 2.942, 10.887], [0.048, 8.531, 9.884], [3.377, 1.341, 7.547], [6.288, 6.461, 12.617], [1.363, 6.176, 7.07], [6.873, 8.133, 15.563], [5.959, 2.256, 6.357], [6.938, 9.469, 14.657], [1.162, 3.162, 7.433], [6.44, 9.789, 7.315], [9.154, 5.687, 12.965], [0.832, 7.087, 10.054], [8.972, 10.41, 11.32], [8.837, 1.728, 7.578], [5.156, 6.067, 6.237], [8.263, 9.516, 9.133], [6.666, 4.734, 7.977], [5.213, 7.354, 9.435], [0.093, 5.233, 13.658], [4.788, 8.552, 5.691], [5.386, 3.392, 12.783], [4.822, 6.012, 10.33], [4.737, 2.256, 7.457], [7.132, 1.603, 13.864], [1.644, 3.34, 8.989], [6.424, 5.077, 6.383], [6.154, 1.876, 12.654], [9.263, 2.457, 11.634], [4.662, 1.127, 12.577], [0.207, 1.173, 13.435], [8.926, 6.031, 8.248], [8.643, 1.626, 9.185], [3.774, 10.405, 6.963], [3.924, 2.654, 12.434], [8.852, 6.209, 11.452], [4.245, 7.67, 8.194], [7.83, 5.786, 5.882], [5.187, 8.292, 10.799], [1.404, 4.589, 6.746], [0.486, 3.835, 12.934], [9.089, 9.018, 10.41], [8.938, 6.659, 6.737], [8.978, 0.225, 6.965], [7.444, 8.676, 16.981], [2.813, 1.052, 9.044], [10.31, 6.048, 10.743], [2.308, 2.281, 10.021], [1.239, 1.81, 11.152], [2.254, 7.426, 12.685], [3.806, 6.844, 12.827], [8.029, 9.513, 7.523], [9.412, 7.104, 18.343], [9.58, 1.457, 24.098], [4.332, 9.29, 22.997], [0.833, 7.851, 24.522], [6.081, 1.455, 24.099], [3.271, 0.961, 17.337], [9.58, 6.706, 24.097], [4.017, 1.291, 19.464], [2.582, 8.174, 22.705], [7.83, 9.293, 23.001], [2.581, 6.703, 24.094], [6.057, 7.179, 18.756], [0.828, 5.411, 24.464], [0.831, 4.04, 22.996], [9.554, 5.649, 20.252], [7.826, 5.413, 24.471], [2.455, 3.171, 19.936], [0.645, 6.902, 20.293], [7.832, 2.605, 24.525], [7.922, 4.309, 20.875], [6.081, 2.926, 22.709], [6.514, 10.118, 18.809], [7.832, 7.855, 24.525], [4.33, 7.852, 24.523], [7.83, 4.043, 22.999], [9.642, 9.673, 18.689], [7.749, 8.362, 19.012], [5.823, 0.51, 20.374], [7.968, 9.484, 20.82], [2.581, 2.923, 22.704], [4.329, 2.602, 24.523], [2.538, 10.32, 20.339], [7.826, 0.164, 24.473], [9.569, 0.204, 22.514], [6.956, 4.515, 15.989], [4.796, 1.933, 16.453], [0.833, 2.602, 24.522], [2.576, 0.199, 22.512], [2.633, 6.241, 20.574], [4.41, 9.674, 20.937], [4.173, 4.903, 16.237], [5.604, 3.669, 17.114], [4.416, 9.844, 17.073], [4.06, 4.019, 20.889], [9.651, 1.835, 19.041], [0.832, 9.29, 22.997], [9.58, 8.178, 22.709], [6.076, 0.203, 22.513], [0.828, 0.161, 24.466], [4.331, 4.041, 22.996], [2.578, 5.449, 22.512], [7.084, 2.258, 17.657], [9.26, 4.523, 18.553], [6.081, 6.703, 24.098], [6.075, 5.452, 22.511], [6.106, 5.775, 20.353], [0.683, 9.531, 20.842], [0.952, 4.321, 20.806], [4.331, 0.16, 24.469], [1.775, 10.213, 18.354], [6.082, 8.176, 22.71], [4.484, 6.739, 20.84], [9.569, 5.453, 22.512], [8.006, 3.024, 19.244], [9.506, 0.333, 20.426], [9.581, 2.928, 22.709], [2.581, 1.454, 24.096], [0.786, 8.21, 18.717], [4.331, 5.41, 24.468], [2.183, 2.781, 17.881], [5.364, 7.494, 15.717], [1.458, 1.528, 20.454], [8.678, 0.153, 13.948], [2.703, 8.167, 19.555], [1.885, 0.729, 15.903], [8.923, 0.547, 15.98], [10.496, 5.059, 15.296], [7.899, 6.82, 20.46], [2.084, 8.894, 13.276], [8.803, 5.677, 16.619], [6.144, 4.297, 18.933], [5.737, 5.667, 14.529], [2.103, 4.954, 16.869], [0.034, 0.866, 17.314], [6.884, 1.59, 11.219], [4.165, 7.826, 17.702], [7.597, 1.556, 20.574], [6.618, 0.355, 16.662], [2.294, 0.47, 13.848], [7.762, 6.872, 15.097], [1.792, 7.184, 17.256], [2.725, 5.162, 18.911]]}, "structure_after_r2SCAN": {"cell_angstrom": [10.5, 10.5, 30.0], "elements": "Si O O O O O O Si O Si O O Si O Si Si O O O O O O O Si O Si Si Si O Si O O Si O Si O O O Si Si O O O O O O Si Si O O O O O O Si Si O O O O O Si Si O O O O Si O Si O Si O Hf Hf O Hf Hf Hf O O Hf Hf O O Hf Hf O Hf O O O O O O O Hf O Hf Hf O O O Hf O O O O O O Hf O O Hf O O O Hf O O O Hf O O O Hf O Hf O O O O O O O Hf Hf O Hf Hf O O O O Sm O O O O O O Dy O Sm Sm Dy O Dy O Sm Dy O O O", "tags": "00010101010100010110011010101001110000010110100111100011001011001011111012222121222122121121212221111221221122111111122222211221112121211221211111111111111111111111", "positions_angstrom": [[4.192, 7.309, 6.597], [10.113, 2.678, 7.273], [5.676, 0.878, 5.475], [1.266, 6.262, 13.361], [7.445, 2.252, 6.98], [2.881, 2.574, 13.524], [2.158, 2.069, 6.751], [5.065, 6.853, 11.724], [2.629, 6.923, 6.369], [0.254, 2.291, 12.303], [1.363, 6.406, 8.697], [2.052, 7.337, 11.043], [7.486, 5.762, 8.931], [6.693, 7.176, 8.818], [5.198, 10.013, 6.294], [8.453, 1.344, 10.742], [8.448, 8.192, 6.73], [7.815, 5.356, 10.464], [8.562, 7.81, 11.366], [10.499, 6.681, 6.33], [5.989, 3.708, 5.607], [3.536, 2.912, 10.887], [0.058, 8.498, 9.82], [3.377, 1.341, 7.547], [6.324, 6.372, 12.54], [1.363, 6.176, 7.07], [7.012, 7.675, 15.452], [5.959, 2.256, 6.357], [7.076, 8.999, 14.53], [1.162, 3.162, 7.433], [6.44, 9.789, 7.315], [9.189, 5.567, 12.9], [0.834, 7.065, 10.048], [9.088, 10.374, 11.256], [8.837, 1.728, 7.578], [5.156, 6.067, 6.237], [8.263, 9.516, 9.133], [6.666, 4.734, 7.977], [5.213, 7.354, 9.435], [0.128, 5.124, 13.589], [4.788, 8.552, 5.691], [5.5, 3.163, 12.764], [4.822, 6.0, 10.296], [4.737, 2.256, 7.457], [7.096, 1.166, 13.815], [1.644, 3.34, 8.989], [6.424, 5.077, 6.383], [6.166, 1.593, 12.618], [9.257, 2.392, 11.658], [4.62, 0.969, 12.476], [0.302, 1.104, 13.396], [8.926, 6.031, 8.248], [8.643, 1.626, 9.185], [3.774, 10.405, 6.963], [3.981, 2.548, 12.408], [8.86, 6.167, 11.434], [4.245, 7.67, 8.194], [7.83, 5.786, 5.882], [5.201, 8.27, 10.807], [1.404, 4.589, 6.746], [0.576, 3.772, 12.818], [9.12, 8.979, 10.372], [8.938, 6.659, 6.737], [8.978, 0.225, 6.965], [7.685, 8.171, 16.838], [2.813, 1.052, 9.044], [10.308, 6.022, 10.706], [2.317, 2.278, 10.015], [1.243, 1.757, 11.102], [2.266, 7.347, 12.661], [3.809, 6.779, 12.783], [8.029, 9.513, 7.523], [9.599, 6.657, 18.247], [9.718, 0.956, 23.963], [4.47, 8.789, 22.862], [0.971, 7.35, 24.387], [6.219, 0.954, 23.964], [3.392, 0.504, 17.265], [9.718, 6.205, 23.962], [4.134, 0.804, 19.34], [2.72, 7.673, 22.57], [7.968, 8.792, 22.866], [2.719, 6.202, 23.959], [6.275, 6.681, 18.589], [0.966, 4.91, 24.329], [0.969, 3.539, 22.861], [9.734, 5.164, 20.149], [7.964, 4.912, 24.336], [2.53, 2.671, 19.824], [0.823, 6.401, 20.182], [7.97, 2.104, 24.39], [8.062, 3.846, 20.751], [6.219, 2.425, 22.574], [6.627, 9.59, 18.674], [7.97, 7.353, 24.39], [4.468, 7.35, 24.388], [7.968, 3.542, 22.864], [9.797, 9.237, 18.569], [7.927, 7.902, 18.895], [5.986, -0.002, 20.251], [8.096, 9.036, 20.685], [2.719, 2.422, 22.569], [4.467, 2.101, 24.388], [2.679, 9.814, 20.222], [7.964, -0.337, 24.338], [9.707, -0.297, 22.379], [7.105, 4.04, 15.909], [4.862, 1.529, 16.348], [0.971, 2.101, 24.387], [2.714, -0.302, 22.377], [2.814, 5.74, 20.448], [4.556, 9.184, 20.804], [4.334, 4.493, 16.158], [5.736, 3.232, 17.027], [4.516, 9.394, 16.964], [4.137, 3.55, 20.753], [9.777, 1.398, 18.948], [0.97, 8.789, 22.862], [9.718, 7.677, 22.574], [6.214, -0.298, 22.378], [0.966, -0.34, 24.331], [4.469, 3.54, 22.861], [2.716, 4.948, 22.377], [7.184, 1.816, 17.564], [9.383, 4.067, 18.431], [6.219, 6.202, 23.963], [6.213, 4.951, 22.376], [6.308, 5.327, 20.231], [0.825, 9.018, 20.704], [1.03, 3.8, 20.684], [4.469, -0.341, 24.334], [1.914, 9.722, 18.222], [6.22, 7.675, 22.575], [4.66, 6.27, 20.644], [9.707, 4.952, 22.377], [8.132, 2.563, 19.136], [9.677, -0.121, 20.306], [9.719, 2.426, 22.574], [2.719, 0.953, 23.961], [0.941, 7.739, 18.614], [4.469, 4.908, 24.332], [2.206, 2.264, 17.794], [5.491, 7.1, 15.65], [1.543, 1.0, 20.329], [8.82, -0.255, 13.83], [2.855, 7.692, 19.448], [1.996, 0.381, 15.807], [9.091, 0.154, 15.879], [10.532, 4.845, 15.194], [8.086, 6.37, 20.348], [2.061, 8.808, 13.25], [8.867, 5.298, 16.579], [6.28, 3.85, 18.833], [5.852, 5.211, 14.403], [2.18, 4.489, 16.698], [0.197, 0.444, 17.248], [6.899, 1.408, 11.172], [4.325, 7.368, 17.621], [7.716, 1.088, 20.446], [6.698, -0.09, 16.511], [2.37, 0.372, 13.776], [7.839, 6.387, 14.966], [1.964, 6.749, 17.149], [2.808, 4.649, 18.794]]}, "notes_on_the_results": {"known_limit": "Where our DFT code holds a lanthanide's 4f shell in the core, it uses pslibrary's PAW files with an added f projector. That projector was set by agreement with VASP, so a repeat in VASP isn't wholly independent. "}, "run_times": ["melt and quench of 2 cells with the learned potential PET-MAD, 64 runs (164 atoms): 3,714 to 6,602 s each on 4 vCPUs (AMD EPYC).", "r²SCAN relaxation in our DFT code, 128 runs (164 atoms): 125 to 1,239 s each on 16 vCPUs (AMD EPYC, Intel Xeon).", "HSE06 single point in our DFT code, 4 runs (164 atoms): 522 to 854 s each on 16 vCPUs (AMD EPYC, Intel Xeon)."]}